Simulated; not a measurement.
{"formula": "TlY(AsO4)2", "space_group": "I-4m2", "property": "relaxed structure and formation energy", "method": {"name": "r²SCAN", "program": "our DFT code", "known_error": "On oxides and halides in our tests, it missed measured formation enthalpies by 0.07 eV per atom and volumes by 1% on average. Its competing phases and elements may have used any of our builds. Put on one zero, their energies agreed within 0.13 meV per atom in nine of ten, but about one magnetic run in fifty ended in another state."}, "notes": ["A learned potential took the relaxation's first steps, and DFT finished it. No distortion of lower symmetry was looked for, except any that an order of spins or orbitals brings, so the crystal may be unstable against one.", "The values with spin–orbit coupling rest on a further run, with no atom moved. All the others leave it out. In our tests on six compounds, our DFT code and VASP differed by 0.01 eV per atom on average in the coupling's effect on the formation energy.", "The hull is built from a list of measured and predicted phases of these elements, in the same method. Most of those were relaxed by a learned potential and then loosely by DFT, which in a few left the potential's cell as it was.", "In our tests the cohesive energies of 22 transition metals missed by 0.4 eV per atom on average, and a compound carries its elements' errors in proportion.", "Without spin–orbit coupling, which lowers free atoms of Tl, Pb, Bi and Po, the cohesive energy is too high.", "A label such as As1 counts that element's sites, in the structure's order.", "Our list of phases has no other structure of this formula, so none was compared.", "The gap in r²SCAN is typically 20 to 30% too narrow, by our tests."], "values": {"formation_energy_eV_per_atom": -1.857, "energy_above_hull_meV_per_atom": 14, "cohesive_energy_eV_per_atom": 4.75, "band_gap_eV": 2.2, "gap_is_direct": true, "least_direct_gap_eV": 2.2, "density_g_per_cm3": 6.03, "volume_Å3_per_atom": 13.12, "magnetic_order": "none", "formation_energy_with_spin_orbit_eV_per_atom": -1.845, "band_gap_with_spin_orbit_eV": 2.21, "least_direct_gap_with_spin_orbit_eV": 2.21, "dimensions_of_bonding": 3, "is_polar": false, "nearest_neighbours_Å": {"As–O": 1.69, "Y–O": 2.3, "Tl–O": 2.32}, "neighbours": {"Tl": "8 O (4 at 2.32 and 4 at 2.41 Å)", "Y": "8 O (4 at 2.30 and 4 at 2.39 Å)", "As1": "4 O at 1.69 Å [AsO₄ tetrahedron, angles 99 to 115°]", "As2": "4 O at 1.69 Å [AsO₄ tetrahedron, angles 97 to 116°]", "O1": "1 As at 1.69 Å, 1 Y at 2.30 Å and 1 Tl at 2.41 Å", "O2": "1 As at 1.69 Å, 1 Tl at 2.32 Å and 1 Y at 2.39 Å"}, "shortest_distances_of_other_pairs_Å": {"Tl–Y": 3.87}, "lowest_mixture_of_other_formulas": [{"formula": "TlAsO4", "space_group": "I4_1/a", "share_of_atoms": 0.5, "formation_energy_eV_per_atom": -1.122, "structure_is_from": "the Materials Project"}, {"formula": "YAsO4", "space_group": "I4_1/amd", "share_of_atoms": 0.5, "formation_energy_eV_per_atom": -2.621, "structure_is_from": "the Materials Project"}], "energy_above_that_mixture_meV_per_atom": 14}, "structure": {"cell": {"a": 7.079, "c": 6.281}, "sites": [["Tl", "2a", 0, 0, 0], ["Y", "2c", 0, 0.5, 0.25], ["As", "2b", 0, 0, 0.5], ["As", "2d", 0, 0.5, 0.75], ["O", "8i", 0.1813, 0, 0.675], ["O", "8i", 0.3208, 0, 0.0716]], "relaxed_in": "r²SCAN", "before_relaxation": {"source": "a calculated one from the Alexandria database", "space_group": "I-4m2", "cell": {"a": 7.215, "c": 6.353}, "sites": [["Tl", "2a", 0, 0, 0], ["Y", "2c", 0, 0.5, 0.25], ["As", "2b", 0, 0, 0.5], ["As", "2d", 0, 0.5, 0.75], ["O", "8i", 0.1811, 0, 0.6771], ["O", "8i", 0.3223, 0, 0.0682]]}}, "notes_on_the_results": {"notes": ["Through its 8 O, Tl shares edges with 4 Y and 2 As, and corners with 4 As. Through its 8 O, Y shares edges with 4 Tl and 2 As, and corners with 4 As. Through its 4 O, As1 shares edges with 2 Tl, and corners with 4 Y. Through its 4 O, As2 shares edges with 2 Y, and corners with 4 Tl.", "The formation energy is relative to hcp Tl, hcp Y (ferromagnetic in r²SCAN, unlike the real metal; the moments lower that metal by about 40 meV per Y atom), black As (not its usual form) and O₂ molecules.", "No moments survive from a start with parallel spins.", "The band gap is direct, at Γ. The valence bands are as high at a point near k = (0, 0, 0.23), to within 0.01 eV. Here k is in the reciprocal axes of the conventional cell."]}, "run_times": {"relaxation_and_ground_state": ["The learned potential PET-MAD, first guess at the structure, which DFT may not use (12 atoms): 14 s on 4 vCPUs (Intel Xeon).", "Our DFT code, r²SCAN single point, 3 runs (12 atoms): from 4 s (45 k-points) to 9 s (256 k-points) on 4 vCPUs, summing to 19 s.", "Our DFT code, r²SCAN relaxation (12 atoms, 4×4×4 k-mesh, 4 steps): 8 s on 4 vCPUs (Intel Xeon).", "Our DFT code, r²SCAN single point with band energies, 2 runs (12 atoms, 4×4×4 k-mesh): 11 s (bands at 21 k-points) and 20 s (bands at 61 k-points) on 4 vCPUs (Intel Xeon).", "Our DFT code, r²SCAN+SOC single point with band energies (12 atoms, 45 k-points, bands at 7 k-points): 24 s on 4 vCPUs (Intel Xeon).", "Together these used 6.4 vCPU-minutes."]}}